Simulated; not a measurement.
{"formula": "Sc2Pt5Ga", "space_group": "Pbam", "property": "orbital make-up of the electronic states", "method": {"name": "r²SCAN, with Löwdin's projections of the states", "program": "our DFT code", "known_error": "In our tests on 61 crystals, our DFT code and VASP agreed within 0.05 eV on a centre and 1 point on a share nine times in ten, but another choice of orbitals often changes a share by 10 to 60% of itself, and typically moves a centre by 0.1 eV, or by 0.3 for an early metal's d and 0.7 for a metal's p."}, "notes": ["Our DFT code projects the states on free atoms' orbitals, made orthogonal by Löwdin's method, and our own script averages over energy, so counts and shares are approximate.", "A shell's centre is the mean energy of the middle 80% of its filled states, over all its element's atoms, and its marks are the means around their 10% and 90% points. Its count includes its share of the bonds, so a formally empty shell has one too.", "Energies are from the Fermi level, and states are counted down to −12 eV, or −17 for Sc 3d, Ga 4s and Ga 4p. A shell may have gaps between its marks, so its centre is a mean and needn't be a level. Weight in a distant band can pull a mark far out, and the centre too.", "Densities of states are of both spins, and are converged to about 5%, except beside narrow peaks and in dips. Those at the Fermi level are averaged over about 0.1 eV, so beside a steep edge they take in its tail.", "The rest of the states lies in shells that aren't named, such as most elements' outer s, or in no orbital, as between the atoms. Most metals' empty p shells aren't projected on, so their neighbours' counts and shares take in part of that weight.", "The d shell of Sc is wide enough to take in part of the neighbours' states, so its weight in the filled states and at the Fermi level can be too high.", "These states are calculated without spin–orbit coupling, which would split Pt 5d."], "structure": {"cell": {"a": 5.636, "b": 11.213, "c": 4.006}, "sites": [["Sc", "4g", 0.2012, 0.1379, 0], ["Pt", "2b", 0, 0, 0.5], ["Pt", "4g", 0.2067, 0.3898, 0], ["Pt", "4h", 0.0456, 0.7462, 0.5], ["Ga", "2d", 0, 0.5, 0.5]], "relaxed_in": "r²SCAN", "starting_structure": "a calculated one from the Alexandria database"}, "values": {"filled_shells": {"Sc 3d": {"electrons_per_atom": 1.8, "centre_eV": -4.06, "lower_mark_eV": -6.6, "upper_mark_eV": -1.4}, "Pt 5d": {"electrons_per_atom": 9.0, "centre_eV": -4.2, "lower_mark_eV": -6.2, "upper_mark_eV": -2.2}, "Ga 4s": {"electrons_per_atom": 1.2, "centre_eV": -8.11, "lower_mark_eV": -9.9, "upper_mark_eV": -2.8}, "Ga 4p": {"electrons_per_atom": 2.5, "centre_eV": -4.62, "lower_mark_eV": -7.5, "upper_mark_eV": -1.4}}, "states_at_the_fermi_level_per_eV_per_atom": 0.51, "mean_states_per_eV_per_atom_in_ranges_from_the_fermi_level": {"−1.5 to 0 eV": 0.22, "−0.3 to 0 eV": 0.34, "0 to 0.3 eV": 0.67, "0 to 1.5 eV": 0.76}, "shares_at_the_fermi_level_percent": {"Pt 5d": 41, "Sc 3d": 18, "Ga 4p": 7, "Ga 4s": 3, "the rest": 31}, "states_at_the_fermi_level_per_eV_per_atom_of_its_element": {"Sc 3d": 0.36, "Pt 5d": 0.33, "Ga 4s": 0.12, "Ga 4p": 0.3}}, "ground_state": {"method": "r²SCAN", "program": "our DFT code", "energy_above_hull_meV_per_atom": 5, "magnetic_order": "none"}, "notes_on_the_results": {"notes": ["Within 1.5 eV of the Fermi level the density of states, per eV and atom and averaged over about 0.1 eV, is highest (1.40) at the upper end of that range. Within 1.5 eV of the Fermi level it is lowest (0.052) at −0.55 eV."]}, "run_times": {"this_property": ["Our DFT code, r²SCAN single point with density of states (16 atoms, 252 k-points, 1,152-point k-mesh for the density of states): 71 s on 16 vCPUs (Intel Xeon)."]}}